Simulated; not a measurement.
{"material": "amorphous SiO₂/largely crystalline HfO₂ with an oxide layer of 75% Dy and 25% Na", "family": "dipole layers between amorphous silica and largely crystalline hafnia", "design": {"dopant": "Na", "codopant": "Dy", "share": 75}, "added_cations_1e14_per_cm2": {"Dy": 5.44, "Na": 1.81}, "method": "Learned potentials made this structure. NEP89 quenched the two films, and PET-MAD relaxed them, and then, with every mass set to 25 u, melted the middle of the stack at 5000 K, held it at 3200 K for 4.5 ps, cooled it to 1400 K in 9 ps and then to 100 K, and relaxed it. r²SCAN in our DFT code at 500 eV (PAW, Γ point, dipole correction) then relaxed it for up to 12 steps, towards 0.12 eV/Å. Atoms tagged 0 stayed where the potentials put them, and those tagged 2 moved as one body. The undoped stacks' and crystalline oxides' values were calculated beforehand in our DFT code, with the same PAW files. A threshold shift is the vacuum step of a blank, which is the same stack with a layer of HfO₂, less this stack's. The learned potential is poor for open 4f shells, so it melted Y in place of Dy, and only the DFT relaxation tells the two apart. There Dy is trivalent, with its 4f electrons held in the core, so their levels are left out of the gap.", "check_against_measurements": {"summary": "This method missed its check against measured shifts twice. At first, against the stack with no layer, only three of La, Al, Y, Mg and Sc had the right sign, where four were asked. The blank was brought in after that, and Ti, Ta, Sr and three lanthanides were tried, the last with Y standing in for them in the melt. Differences between layers were then 0.32 V off (root mean square), where 0.25 was allowed and predicting no change gives 0.44. Against the blank, ten of the 11 shifts were too negative, and two of the three measured as positive weren't reproduced. The most negative shift was about twice the largest reported for it, and for the four new elements with negative measured shifts, differences were no better than predicting none. So the check supports a large change's direction, and not its size. Most measured doses are unknown, and two values are inferred from abstracts. The other elements, and the gap, thickness and energy, are unchecked.", "properties": {"threshold shift": {"bar": "missed, with differences between layers 0.32 V off, where 0.25 was allowed and predicting no change gives 0.44, and two of three measured positive shifts not reproduced", "least_change_taken_as_resolved": "0.75 V"}}}, "limits": "There is no silicon channel, gate metal or fixed charge, and the layer was put at the interface by hand. The potentials have no explicit long-range electrostatics. PET-MAD's energies favour large dipoles more than r²SCAN's do, so it probably exaggerates differences between layers. The slab's free faces can set its gap. The melt's height is fixed by an assumed volume for each oxide, which the added thickness mostly repeats.", "caution": "Some of these results are doubtful; see the notes after them.", "zero_of_the_shifts": "The blank only adds HfO₂ to HfO₂, which should shift nothing, yet its vacuum step lies 0.26 ± 0.05 V from that of the stack with no layer, for an unknown cause. So the zero of these shifts is unsure by about that much, and those from the blank were mostly more negative than the measured ones.", "cells": 127, "threshold_shift_V": {"mean": -0.84, "standard_error": 0.089}, "added_thickness_angstrom": {"mean": 2.263, "standard_error": 0.023}, "slab_gap_r2SCAN_plus_HSE06_opening_eV": {"mean": 4.831, "standard_error": 0.057}, "energy_per_cation_from_crystalline_oxide_eV": {"mean": -0.407, "standard_error": 0.031}, "single_cells_shifts_V": [-0.7, -1.51, -2.0, -1.71, -0.9, 0.71, -1.4, -2.17, -1.86, 0.22, -0.18, -2.79, -0.8, -2.42, -1.91, 0.29, -1.03, -0.42, -0.8, -1.94, -1.02, -0.88, -0.64, -1.2, 0.17, 1.38, -0.85, -2.59, -1.13, -0.54, -0.91, -1.99, -2.94, 0.04, -0.21, -1.12, -1.12, -0.26, -2.23, -0.29, -2.37, 1.62, -0.85, -1.68, -1.23, -0.02, 1.14, -0.62, -1.21, -0.91, 2.02, -0.09, -2.07, -0.26, -2.56, 0.86, -0.53, -1.26, -0.24, -0.82, -0.38, -1.46, 0.19, -2.85, -0.93, -0.79, 0.08, -1.57, 0.12, -2.02, -1.21, 0.88, 0.78, -1.69, -1.8, -1.09, -0.83, -1.77, -1.64, -1.48, 0.49, -0.26, 0.43, -1.64, -1.44, -0.72, -2.43, 0.15, -0.28, -1.72, -2.17, -1.66, 0.32, -0.3, -1.12, -1.88, -0.27, -0.01, -1.49, -1.08, -0.3, 0.09, -0.21, -0.79, -0.16, -2.14, -1.16, -0.36, -2.04, 0.27, -0.35, -0.38, 0.02, -0.2, -2.49, -0.68, -1.05, -1.26, -2.85, -1.08, -0.04, 0.28, -0.04, 0.59, 0.28, -0.94, -0.4], "report": "Means over 127 cells, each ± its standard error. Learned potentials melted, quenched and relaxed them, and r²SCAN relaxed their middles further.\nLeft out: 1 because an atom of the melt reached an outer face.\nThreshold shift from the blank: −0.84 ± 0.09 V. Single cells scatter by 1.00 V, with quartiles of −1.60, −0.85 and −0.19 V.\nThat is a dipole of −0.31 ± 0.03 D for each added cation, counted positive where the hafnia's side is positive.\nFrom the stack with no layer, the shift would be −0.58 ± 0.09 V. The check against measurements didn't settle which zero is better.\nFormal ionic charges on the same atoms, with no electronic screening, would give −0.99 ± 0.30 V from the blank.\nIn 4 of the cells, HSE06 at fixed atoms moves the shift by −0.04 ± 0.02 V. That isn't included.\nMeasured with Dy alone, in other stacks: about −0.25 V from a 1 nm cap, of which an unknown share reached the interface (Van Elshocht et al., Journal of Vacuum Science and Technology B 27, 209, 2009).\nNo measured shift was compared for Na.\nDy: effective coordination number 5.2, with Dy–O bonds of 2.26 Å. Of its oxygens, 45% also bind Si and 61% Hf. Its depths have a standard deviation of 1.7 Å.\nNa: effective coordination number 4.3, with Na–O bonds of 2.40 Å. Of its oxygens, 70% also bind Si and 36% Hf. Its depths have a standard deviation of 2.6 Å.\nAgainst the stack with no layer, Si–O–Si bridges change by −1.9 ± 0.2 a cell, and oxygens on just one Si by +4.0 ± 0.4. Against the blank, whose HfO₂ itself opens about two bridges, they change by +0.1 ± 0.2 and −0.1 ± 0.4.\nThickness added to the stack with no layer: +2.26 ± 0.02 Å. The melt was held 2.43 Å taller, by an assumed 33.5 Å³ for each added cation with its oxygen, so this thickness mostly repeats an input.\nGap of the whole slab: 4.83 ± 0.06 eV, against 5.09 in the blank. It is r²SCAN's mean of 3.79 eV, plus the 1.04 eV that HSE06 adds in 4 of the cells.\nIn r²SCAN the highest filled state lies 95% on O, with 26% in the two unmelted outer layers. In r²SCAN the lowest empty state lies 51% on O, 34% on Hf, 10% on Si, with 66% in the two unmelted outer layers. A state's shares are as our DFT code divides it among the atoms, and another division would give other shares.\nEnergy to take in a cation from Dy₂O₃ (space group 206, relaxed in r²SCAN in VASP) and Na₂O (space group 225, relaxed in r²SCAN in VASP): −0.41 ± 0.03 eV. It includes what the fast quench leaves in the glass.\nThe learned potential is poor for open 4f shells, so it melted Y in place of Dy, and only the DFT relaxation tells the two apart. There Dy is trivalent, with its 4f electrons held in the core, so their levels are left out of the gap.\nr²SCAN's root mean square force on the melted atoms was 0.23 eV/Å before it relaxed them. The largest force left in a cell has a median of 0.10 eV/Å, and is at most 1.95.", "notes_on_the_results": {"known_limit": "Where our DFT code holds a lanthanide's 4f shell in the core, it uses pslibrary's PAW files with an added f projector. That projector was set by agreement with VASP, so a repeat in VASP isn't wholly independent. "}, "run_times": ["melt and quench of 2 cells with the learned potential PET-MAD, 64 runs (162 atoms): 2,286 to 7,151 s each on 4 vCPUs (AMD EPYC, Intel Xeon).", "r²SCAN relaxation in our DFT code, 127 runs (162 atoms): 120 to 1,140 s each on 16 vCPUs (AMD EPYC, Intel Xeon).", "HSE06 single point in our DFT code, 4 runs (162 atoms): 818 to 1,476 s each on 16 vCPUs (Intel Xeon)."]}